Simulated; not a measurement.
{"formula": "Mn2PdPt", "space_group": "I4/mmm", "property": "relaxed structure and formation energy", "method": {"name": "r²SCAN", "program": "our DFT code", "known_error": "On magnetic metals in our tests, it missed measured formation enthalpies by 0.08 eV per atom and volumes by 2% on average. Its competing phases and elements may have used any of our builds. Put on one zero, their energies agreed within 0.13 meV per atom in nine of ten, but about one magnetic run in fifty ended in another state."}, "notes": ["A learned potential took the relaxation's first steps, and DFT finished it. No distortion of lower symmetry was looked for, except any that an order of spins or orbitals brings, so the crystal may be unstable against one.", "The values with spin–orbit coupling rest on a further run, with no atom moved and the spins started along c. All the others leave it out. In our tests on six compounds, our DFT code and VASP differed by 0.01 eV per atom on average in the coupling's effect on the formation energy.", "The hull is built from a list of measured and predicted phases of these elements, in the same method. Most of those were relaxed by a learned potential and then loosely by DFT, which in a few left the potential's cell as it was.", "In our tests the cohesive energies of 22 transition metals missed by 0.4 eV per atom on average, and a compound carries its elements' errors in proportion.", "The states at the Fermi level are averaged over about 0.1 eV.", "The formation energy is relative to antiferromagnetic δ-Mn (lower in r²SCAN than its usual form), fcc Pd (ferromagnetic in r²SCAN, unlike the real metal; the moments lower that metal by about 10 meV per Pd atom) and fcc Pt.", "r²SCAN can give a metal moments that are too large, or that the real one lacks, and can choose the wrong order.", "r²SCAN's large moments on Mn made several metals' volumes over 5% too large in our tests."], "caution": "Some of these results are doubtful; see the notes after them.", "structure": {"cell": {"a": 4.026, "c": 7.25}, "sites": [["Mn", "4d", 0, 0.5, 0.25], ["Pd", "2a", 0, 0, 0], ["Pt", "2b", 0, 0, 0.5]], "relaxed_in": "r²SCAN", "before_relaxation": {"source": "a calculated one from the Materials Project", "space_group": "Fm-3m", "cell": {"a": 6.224}, "sites": [["Mn", "8c", 0.25, 0.25, 0.25], ["Pd", "4a", 0, 0, 0], ["Pt", "4b", 0.5, 0.5, 0.5]]}}, "values": {"formation_energy_eV_per_atom": -0.663, "energy_above_hull_meV_per_atom": 0, "cohesive_energy_eV_per_atom": 4.72, "band_gap_eV": 0.0, "states_at_fermi_level_per_eV_per_atom": 0.1, "unenhanced_sommerfeld_coefficient_mJ_per_K2_per_mol_of_atoms": 0.24, "density_g_per_cm3": 11.63, "volume_Å3_per_atom": 14.69, "magnetic_order": "antiferromagnetic", "kind_of_order_is_decided_in_this_method": true, "net_moment_μB_per_formula_unit": 0.0, "formation_energy_with_spin_orbit_eV_per_atom": -0.649, "band_gap_with_spin_orbit_eV": 0.0, "states_at_fermi_level_with_spin_orbit_per_eV_per_atom": 0.11, "dimensions_of_bonding": 3, "is_polar": false, "nearest_neighbours_Å": {"Mn–Pd": 2.71, "Mn–Pt": 2.71}, "neighbours": {"Mn": "4 Pd at 2.71 Å, 4 Pt at 2.71 Å and 4 Mn at 2.85 Å [cuboctahedron]", "Pd": "8 Mn at 2.71 Å and 4 Pt at 2.85 Å [cuboctahedron]", "Pt": "8 Mn at 2.71 Å and 4 Pd at 2.85 Å [cuboctahedron]"}, "lowest_mixture_of_other_formulas": [{"formula": "MnPd", "space_group": "P4/mmm", "share_of_atoms": 0.5, "formation_energy_eV_per_atom": -0.544, "structure_is_from": "the Materials Project"}, {"formula": "MnPt", "space_group": "P4/mmm", "share_of_atoms": 0.5, "formation_energy_eV_per_atom": -0.76, "structure_is_from": "the Materials Project"}], "energy_above_that_mixture_meV_per_atom": -11}, "notes_on_the_results": {"notes": ["The crystal's relaxation began in space group Fm-3m with 4 atoms in the primitive cell, and didn't keep that symmetry.", "No other structure of this formula was found to lie lower.", "Against the structure on which the magnetic orders were first compared, the lowest one's relaxation strains the crystal by up to 15.3%.", "Its electrons could fill whole bands, but these overlap the next by at least 1.41 eV."]}, "run_times": {"relaxation_and_ground_state": ["The learned potential PET-OMat, first guess at the structure, which DFT may not use (4 atoms): 12 s on 4 vCPUs (AMD EPYC).", "Our DFT code, r²SCAN single point, 15 runs (spin-polarised): from 6 s (4 atoms, 6×6×6 k-mesh) to 33 s (8 atoms, 720 k-points) on 4 vCPUs (AMD EPYC), summing to 3.6 min.", "Our DFT code, r²SCAN relaxation (4 atoms, 9×9×9 k-mesh, spin-polarised, 5 steps): 10 s on 4 vCPUs (AMD EPYC).", "Our DFT code, r²SCAN relaxation, 9 runs (spin-polarised): from 10 s (8 atoms, 405 k-points, 4 steps) to 26 s (8 atoms, 720 k-points, 6 steps) on 16 vCPUs (AMD EPYC), summing to 2.2 min.", "Our DFT code, r²SCAN single point with band energies (8 atoms, 720 k-points, bands at 175 k-points, spin-polarised): 14 s on 16 vCPUs (AMD EPYC).", "Our DFT code, r²SCAN single point with density of states (8 atoms, 144 k-points, 1,152-point k-mesh for the density of states, spin-polarised): 23 s on 4 vCPUs (AMD EPYC).", "Our DFT code, r²SCAN+SOC single point with density of states (8 atoms, 144 k-points, 1,152-point k-mesh for the density of states): 22 s on 16 vCPUs (AMD EPYC).", "Together these used 63 vCPU-minutes."]}}